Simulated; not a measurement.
{"formula": "YFe12", "space_group": "I4/mmm", "property": "orbital make-up of the electronic states", "method": {"name": "r²SCAN, with Löwdin's projections of the states", "program": "our DFT code", "known_error": "In our tests on 61 crystals, our DFT code and VASP agreed within 0.05 eV on a centre and 1 point on a share nine times in ten, but another choice of orbitals often changes a share by 10 to 60% of itself, and typically moves a centre by 0.1 eV, or by 0.3 for an early metal's d and 0.7 for a metal's p."}, "notes": ["Our DFT code projects the states on free atoms' orbitals, made orthogonal by Löwdin's method, and our own script averages over energy, so counts and shares are approximate.", "A shell's centre is the mean energy of the middle 80% of its filled states, over all its element's atoms, and its marks are the means around their 10% and 90% points. Its count includes its share of the bonds, so a formally empty shell has one too.", "Energies are from the Fermi level, and states are counted down to −12 eV, or −17 for Y 4d. A shell may have gaps between its marks, so its centre is a mean and needn't be a level. Weight in a distant band can pull a mark far out, and the centre too.", "Densities of states are of both spins, and are converged to about 5%, except beside narrow peaks and in dips. Those at the Fermi level are averaged over about 0.1 eV, so beside a steep edge they take in its tail.", "The rest of the states lies in shells that aren't named, such as most elements' outer s, or in no orbital, as between the atoms. Most metals' empty p shells aren't projected on, so their neighbours' counts and shares take in part of that weight.", "The d shell of Y is wide enough to take in part of the neighbours' states, so its weight in the filled states and at the Fermi level can be too high.", "The remaining notes are on the crystal's structure and ground state.", "r²SCAN puts the magnetic metals Cr, Fe and Co too low in energy beside many of their compounds, so one that has been made can seem unstable, most of all where that element is among its competing phases.", "r²SCAN can give a metal moments that are too large, or that the real one lacks, and can choose the wrong order."], "structure": {"cell": {"a": 8.47, "c": 4.78}, "sites": [["Y", "2a", 0, 0, 0], ["Fe", "8f", 0.25, 0.25, 0.25], ["Fe", "8i", 0.3583, 0, 0], ["Fe", "8j", 0.2729, 0.5, 0]], "relaxed_in": "r²SCAN", "starting_structure": "a calculated one from the Materials Project"}, "values": {"filled_shells": {"Y 4d": {"electrons_per_atom": 2.4, "centre_eV": -2.26, "lower_mark_eV": -4.7, "upper_mark_eV": -0.6}, "Fe 3d": {"electrons_per_atom": 6.8, "centre_eV": -2.34, "lower_mark_eV": -4.3, "upper_mark_eV": -0.7}}, "states_at_the_fermi_level_per_eV_per_atom": 0.63, "mean_states_per_eV_per_atom_in_ranges_from_the_fermi_level": {"−1.5 to 0 eV": 1.53, "−0.3 to 0 eV": 0.78, "0 to 0.3 eV": 0.54, "0 to 1.5 eV": 0.63}, "shares_at_the_fermi_level_percent": {"Fe 3d": 77, "Y 4d": 5, "the rest": 18}, "states_at_the_fermi_level_per_eV_per_atom_of_its_element": {"Y 4d": 0.4, "Fe 3d": 0.53}}, "ground_state": {"method": "r²SCAN", "program": "our DFT code", "energy_above_hull_meV_per_atom": 33, "magnetic_order": "ferromagnetic"}, "notes_on_the_results": {"notes": ["Within 1.5 eV of the Fermi level the density of states, per eV and atom and averaged over about 0.1 eV, is highest (2.38) at −1.20 eV. It stays above half of that from −2.03 to −0.53 eV, which reaches beyond those 1.5 eV. Within 1.5 eV of the Fermi level it is lowest (0.37) at +0.30 eV."]}, "run_times": {"this_property": ["Our DFT code, r²SCAN single point with density of states (13 atoms, 9×9×9 k-mesh, 16×16×16 k-mesh for the density of states, spin-polarised): 87 s on 16 vCPUs (AMD EPYC)."]}}